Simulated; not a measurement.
{"material": "amorphous Fe₆₈Co₁₉B₁₃", "nominal_atomic_percent": {"B": 13.0, "Co": 19.0, "Fe": 68.0}, "how_its_cells_were_made": "The learned potential PET-OMat-S 1.0 cooled 4 melts of about 100 atoms (starting temperature 2700 to 2800 K) at 74 to 220 K/ps, with its pressure corrected to DFT's, to 45% of their starting temperature, and then to 300 K in a few ps. VASP, in r²SCAN at one k-point, with collinear spin from a ferromagnetic start, then relaxed each glass's atoms and volume at 0 K. So fast a quench leaves more disorder than a real glass has, and the composition may really crystallise or unmix.", "cell": "Number 4 of 4. One cell's values scatter about the glass's.", "atoms_in_the_cell": {"B": 13, "Co": 19, "Fe": 68}, "structure": {"method": "A learned potential's quench, relaxed in r²SCAN by VASP.", "cubic_cell_side_angstrom": 10.312, "positions_angstrom": {"B": [[5.68, 9.86, 2.0], [4.33, 3.1, 3.15], [3.18, 3.81, 0.35], [6.55, 9.25, 6.37], [8.64, 1.2, 10.1], [0.42, 4.81, 9.53], [1.59, 0.88, 0.57], [4.76, 3.85, 6.6], [6.22, 6.36, 1.45], [9.78, 0.15, 2.68], [5.09, 1.27, 8.58], [6.31, 8.75, 9.59], [8.86, 10.17, 8.96]], "Co": [[3.75, 2.34, 7.52], [5.5, 0.61, 0.16], [6.22, 6.42, 9.27], [8.82, 5.28, 6.26], [9.91, 7.05, 7.22], [8.78, 9.21, 6.7], [5.14, 7.95, 5.34], [2.35, 1.58, 5.8], [9.36, 7.11, 4.75], [8.61, 1.69, 7.96], [2.02, 9.3, 9.96], [9.67, 5.23, 0.87], [5.29, 1.42, 2.59], [9.12, 8.5, 2.55], [8.49, 2.9, 6.08], [0.14, 7.53, 0.85], [1.42, 9.92, 2.19], [2.07, 6.36, 7.08], [4.71, 6.61, 2.89]], "Fe": [[9.9, 9.75, 0.56], [2.71, 4.17, 6.36], [8.92, 5.93, 9.05], [7.31, 1.88, 1.36], [6.81, 0.02, 8.25], [6.77, 2.55, 4.11], [2.47, 3.34, 4.17], [0.86, 5.6, 5.09], [5.05, 8.16, 0.72], [6.54, 8.16, 2.67], [7.86, 7.38, 0.59], [4.76, 0.1, 6.69], [0.31, 4.68, 7.52], [1.79, 5.39, 0.72], [3.22, 1.79, 9.7], [8.17, 8.24, 8.75], [4.56, 4.7, 4.56], [4.71, 5.97, 6.94], [0.29, 9.09, 8.34], [0.34, 1.06, 9.25], [7.58, 0.7, 5.67], [7.66, 0.16, 3.04], [2.22, 0.19, 7.7], [1.18, 3.09, 0.06], [3.24, 8.29, 7.18], [0.55, 3.74, 2.83], [4.62, 2.28, 5.18], [7.51, 9.81, 0.63], [4.5, 5.53, 0.56], [8.19, 6.12, 2.51], [1.28, 2.57, 7.79], [8.72, 4.53, 4.18], [0.98, 8.42, 6.07], [4.21, 9.63, 9.07], [6.54, 4.38, 5.82], [4.96, 4.12, 8.79], [0.99, 1.27, 3.83], [0.38, 3.22, 5.41], [10.11, 1.73, 1.47], [7.05, 4.66, 0.33], [3.98, 8.84, 3.09], [5.56, 8.15, 7.81], [6.67, 6.27, 4.44], [2.62, 7.48, 1.52], [3.57, 6.98, 9.21], [2.58, 2.32, 1.88], [3.09, 6.8, 4.83], [2.92, 9.56, 5.2], [8.6, 3.63, 2.06], [9.1, 1.91, 3.92], [9.73, 9.72, 4.56], [6.19, 2.31, 7.07], [5.59, 10.12, 4.4], [4.97, 3.01, 0.89], [3.31, 0.92, 3.62], [1.39, 8.15, 3.72], [6.09, 4.43, 2.6], [3.55, 0.02, 1.23], [2.53, 4.61, 8.8], [3.23, 4.79, 2.44], [7.31, 6.95, 6.78], [7.58, 8.58, 4.69], [1.06, 6.83, 9.15], [9.13, 3.27, 9.76], [0.51, 6.23, 2.8], [7.53, 4.29, 8.05], [6.77, 2.35, 9.43], [0.08, 0.87, 6.39]]}}, "density": {"method": "The volume that VASP's r²SCAN gave after the learned potential's quench.", "known_error": "Against 31 measured amorphous metals it was 3% high on average, and its root-mean-square error in a change was 9%.", "g_per_cm3": 7.66}}